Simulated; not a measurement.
{"material": "amorphous Ga₂O₃ on monolayer WSe₂", "family": "amorphous insulators on monolayer channels", "design": {"channel": "WSe2", "host": "Ga", "guest": null, "share": 0.5, "nitrogen": 0}, "what": "one periodic stack of amorphous Ga₂O₃ and monolayer WSe₂, with two interfaces", "formula": "Ga58W12H8O91Se24", "method": "A stack is periodic, with one perfect trigonal prismatic sheet of 12 formula units between the two faces of a film of the insulator. The film was melted and quenched alone by the learned potential PET-MAD, with every mass set to 25 u, and four hydrogens on each face, which extra anions balance (two H₂O in an oxide). Restraints kept it within 21 Å, the anions apart, and each hydrogen on an anion near its face. That potential, with D3's dispersion, laid the sheet on the film and set the stack's height. Then r²SCAN+rVV10 relaxed its atoms for up to about eight steps at Γ, and r²SCAN at one other k-point lined up the sheet and the film's middle by the potentials at their atoms. The insulator's edges are medians over 6 cells of the glass alone, which PET-MAD quenched and r²SCAN relaxed. They are from PBE0 with 1/ε∞ of exact exchange, in one snapshot of PET-MAD's zero-point and 300 K vibrations. The sheet is cut from the 2H crystal, as r²SCAN+rVV10 relaxes that. Its edges are the free sheet's in HSE06, each moved as spin–orbit coupling moves r²SCAN's. The code is our DFT code, but for the crystal, the spin–orbit shifts and the glass's ε∞, which are VASP's.", "check_against_measurements": {"summary": "This method failed its check, against 20 barriers for holes by photoemission on MoS₂ and WS₂ of one or more layers. A change of insulator was 1.31 eV off (root mean square), where 0.5 was allowed and predicting no change gives 1.28. The values were 1.0 eV off, and the worst, one each of TiO₂ and ZnO, 2.5 eV. Three changes of channel on silica were 0.95 eV off, against 0.57. Six conduction edges by internal photoemission were from 0.4 eV too low to 1.4 eV too high. These figures are from before hydrogen was tethered to the anions in the melt. The channel's gap, which the barrier for electrons subtracts, is unchecked, as are the density, the permittivity and the bonds.", "properties": {}}, "caveats": ["The barriers rest on the dipoles of the film's faces, which the potential and the assumed amount of hydrogen set, and the standard errors leave that out. The potential feels no long-range field, and nothing keeps a film unpolarised. So a stack's barriers are for the film's middle, between faces whose own can differ by 2 eV. An insulator that is grown on a sheet may meet it quite differently, and its screening of the sheet's gap isn't included.", "A stack has a gap if r²SCAN gives it over 0.3 eV at its one k-point. The others are averaged in, and the mean is unsound if they are the majority.", "By our own rule, a cell is partly crystallised if its cations' strongest Bragg peak is over half a perfect crystal's. Glassy ones have 0.15 to 0.4 of it, and some lie between.", "The hybrid's gaps of these glasses can miss those of real films by about 2 eV either way. Silica's is 9.9 eV against a measured 8.9 (Afanas'ev and Stesmans, 2000).", "The quick quench leaves defects in some films, such as molecules of water, or silicon with under four anions."], "this_stack": {"electron_barrier_ev": -1.117, "hole_barrier_ev": 4.04, "r2scan_gap_at_one_k_point_ev": 0.727}, "mean_of_all_stacks": {"electron_barrier_ev": -0.771, "hole_barrier_ev": 3.694, "percent_with_a_gap": 100.0}, "partly_crystallised": false, "strongest_bragg_peak_of_the_cations": 0.406, "closest_pair_across_without_hydrogen": {"atoms": "Se–O", "angstrom": 2.94}, "hydrogens_on_no_anion": 0, "oxygens_with_two_or_more_hydrogens": 1, "quench_ps": 15.3, "structure_from_learned_potential": {"lattice_angstrom": [[11.424, 0.0, 0.0], [-5.712, 9.894, 0.0], [0.0, 0.0, 26.164]], "sites_fractional": [["W", 0.1703, 0.6736, 0.0625], ["Se", 0.837, 0.3373, 0.9982], ["Se", 0.8355, 0.3386, 0.1253], ["W", 0.3371, 0.005, 0.0616], ["Se", 0.0058, 0.6744, 0.9986], ["Se", 0.0026, 0.6718, 0.1257], ["W", 0.1696, 0.1714, 0.0615], ["Se", 0.8383, 0.8391, 0.9976], ["Se", 0.8361, 0.8382, 0.1249], ["W", 0.3365, 0.5041, 0.0619], ["Se", 0.0036, 0.1722, 0.9977], ["Se", 0.0031, 0.1708, 0.1254], ["W", 0.5037, 0.8383, 0.0615], ["Se", 0.1682, 0.5056, 0.9999], ["Se", 0.1698, 0.5046, 0.1256], ["W", 0.5036, 0.338, 0.0609], ["Se", 0.1707, 0.0051, 0.9979], ["Se", 0.1711, 0.006, 0.1254], ["W", 0.6707, 0.6722, 0.0607], ["Se", 0.3364, 0.3383, 0.9978], ["Se", 0.3372, 0.3375, 0.1248], ["W", 0.8371, 0.0053, 0.0614], ["Se", 0.5019, 0.67, 0.9981], ["Se", 0.5041, 0.6712, 0.1248], ["W", 0.6701, 0.1709, 0.0615], ["Se", 0.3366, 0.8377, 0.9982], ["Se", 0.3383, 0.8396, 0.1256], ["W", 0.8387, 0.5058, 0.0608], ["Se", 0.5038, 0.1711, 0.9976], ["Se", 0.5039, 0.1727, 0.1248], ["W", 0.0044, 0.8394, 0.0619], ["Se", 0.6714, 0.5051, 0.9971], ["Se", 0.6716, 0.5057, 0.1232], ["W", 0.0017, 0.3366, 0.0622], ["Se", 0.67, 0.0042, 0.9976], ["Se", 0.6704, 0.0052, 0.1253], ["Ga", 0.1709, 0.0135, 0.4242], ["O", 0.8916, 0.9809, 0.5552], ["Ga", 0.6375, 0.8281, 0.375], ["O", 0.917, 0.6638, 0.561], ["Ga", 0.5619, 0.3319, 0.7178], ["Ga", 0.2347, 0.036, 0.5927], ["Ga", 0.6129, 0.8776, 0.8408], ["O", 0.2925, 0.4074, 0.2877], ["O", 0.3977, 0.551, 0.7952], ["Ga", 0.7804, 0.3904, 0.8], ["O", 0.5817, 0.6744, 0.432], ["Ga", 0.8909, 0.4462, 0.6759], ["O", 0.9085, 0.2012, 0.7371], ["O", 0.7912, 0.5119, 0.3097], ["Ga", 0.4794, 0.6405, 0.6309], ["Ga", 0.5938, 0.0937, 0.7801], ["Ga", 0.2709, 0.2899, 0.655], ["O", 0.2436, 0.7369, 0.3801], ["Ga", 0.6693, 0.6969, 0.4938], ["O", 0.0033, 0.497, 0.6126], ["O", 0.0984, 0.301, 0.6446], ["O", 0.5184, 0.3147, 0.378], ["Ga", 0.4223, 0.1487, 0.3428], ["O", 0.494, 0.7518, 0.8832], ["O", 0.5405, 0.8907, 0.4179], ["O", 0.8919, 0.2341, 0.5566], ["Ga", 0.1922, 0.2388, 0.3271], ["O", 0.7971, 0.2631, 0.6484], ["O", 0.8063, 0.8316, 0.3757], ["O", 0.5203, 0.0605, 0.3499], ["O", 0.537, 0.3903, 0.2166], ["O", 0.6563, 0.5319, 0.517], ["Ga", 0.7309, 0.9074, 0.5934], ["O", 0.781, 0.2508, 0.2882], ["O", 0.6803, 0.5009, 0.6247], ["O", 0.7411, 0.6744, 0.7249], ["O", 0.5974, 0.064, 0.5154], ["Ga", 0.9309, 0.1239, 0.5145], ["Ga", 0.8996, 0.2193, 0.8094], ["O", 0.9536, 0.4263, 0.8146], ["Ga", 0.2742, 0.6323, 0.5453], ["O", 0.3365, 0.246, 0.5722], ["Ga", 0.5312, 0.8829, 0.4874], ["O", 0.2237, 0.6584, 0.829], ["O", 0.6617, 0.7326, 0.6196], ["Ga", 0.1588, 0.5435, 0.3869], ["O", 0.0572, 0.4851, 0.7172], ["O", 0.9718, 0.7416, 0.3513], ["Ga", 0.0821, 0.5752, 0.7799], ["Ga", 0.0771, 0.3323, 0.7135], ["O", 0.3101, 0.8042, 0.7427], ["O", 0.7958, 0.0217, 0.8284], ["O", 0.1132, 0.2172, 0.4984], ["O", 0.6378, 0.009, 0.7298], ["O", 0.2841, 0.9986, 0.376], ["O", 0.5077, 0.444, 0.746], ["O", 0.2173, 0.9992, 0.7341], ["Ga", 0.781, 0.1174, 0.6838], ["O", 0.3986, 0.7346, 0.598], ["O", 0.9006, 0.5189, 0.9054], ["Ga", 0.1211, 0.7298, 0.3317], ["Ga", 0.8369, 0.9169, 0.7844], ["O", 0.0772, 0.4216, 0.4384], ["Ga", 0.7103, 0.1418, 0.3433], ["O", 0.1772, 0.8542, 0.6332], ["O", 0.5096, 0.7474, 0.3253], ["O", 0.9231, 0.8366, 0.6261], ["O", 0.6413, 0.0094, 0.6071], ["O", 0.2028, 0.4498, 0.5551], ["Ga", 0.0727, 0.8869, 0.7794], ["Ga", 0.8936, 0.7607, 0.4162], ["O", 0.1864, 0.8161, 0.2722], ["Ga", 0.4339, 0.373, 0.2705], ["O", 0.2313, 0.3212, 0.7228], ["O", 0.2482, 0.4483, 0.8879], ["O", 0.1592, 0.0989, 0.6417], ["O", 0.1229, 0.932, 0.5403], ["O", 0.7548, 0.0108, 0.3507], ["O", 0.835, 0.421, 0.4933], ["O", 0.4958, 0.9456, 0.8216], ["Ga", 0.2687, 0.3333, 0.5318], ["O", 0.9738, 0.9626, 0.7372], ["Ga", 0.325, 0.107, 0.79], ["Ga", 0.8666, 0.4063, 0.3234], ["O", 0.0496, 0.5347, 0.3332], ["O", 0.9099, 0.8212, 0.8171], ["Ga", 0.0474, 0.682, 0.6085], ["Ga", 0.2627, 0.8973, 0.6939], ["O", 0.6494, 0.7929, 0.7864], ["Ga", 0.9223, 0.0218, 0.3583], ["O", 0.4055, 0.4584, 0.6237], ["Ga", 0.7127, 0.1863, 0.5749], ["Ga", 0.4024, 0.2869, 0.4374], ["Ga", 0.4148, 0.5692, 0.3252], ["O", 0.7953, 0.3065, 0.3875], ["O", 0.1678, 0.7086, 0.5462], ["O", 0.8351, 0.0077, 0.6547], ["O", 0.6436, 0.3044, 0.572], ["O", 0.0795, 0.826, 0.4424], ["O", 0.8512, 0.7904, 0.4844], ["O", 0.0557, 0.0541, 0.3062], ["Ga", 0.3099, 0.8382, 0.8135], ["Ga", 0.6577, 0.4829, 0.3536], ["O", 0.483, 0.6945, 0.6995], ["Ga", 0.3514, 0.6053, 0.8544], ["Ga", 0.8879, 0.329, 0.4481], ["O", 0.544, 0.2775, 0.4727], ["Ga", 0.7871, 0.6723, 0.6548], ["O", 0.0232, 0.0344, 0.4188], ["O", 0.0197, 0.699, 0.7698], ["O", 0.3862, 0.4212, 0.4782], ["O", 0.4323, 0.9474, 0.6675], ["Ga", 0.3373, 0.3714, 0.7811], ["O", 0.3354, 0.2, 0.2963], ["Ga", 0.7675, 0.4939, 0.5614], ["O", 0.6301, 0.8227, 0.5267], ["Ga", 0.8348, 0.6551, 0.7802], ["O", 0.3726, 0.6858, 0.4869], ["O", 0.5437, 0.5161, 0.3153], ["Ga", 0.6983, 0.4385, 0.4644], ["O", 0.3896, 0.0323, 0.5698], ["O", 0.4386, 0.2589, 0.6652], ["O", 0.7414, 0.5147, 0.8225], ["Ga", 0.9375, 0.8405, 0.549], ["Ga", 0.039, 0.3661, 0.5928], ["O", 0.3605, 0.9179, 0.4715], ["O", 0.7304, 0.2156, 0.8195], ["Ga", 0.5596, 0.6288, 0.7503], ["O", 0.497, 0.175, 0.7624], ["Ga", 0.4538, 0.1025, 0.5007], ["Ga", 0.0819, 0.2338, 0.426], ["O", 0.8855, 0.1639, 0.4531], ["O", 0.7446, 0.3869, 0.7284], ["Ga", 0.1798, 0.8323, 0.4984], ["O", 0.9246, 0.6226, 0.6676], ["O", 0.3017, 0.1184, 0.4722], ["O", 0.3117, 0.2354, 0.8214], ["Ga", 0.3925, 0.9101, 0.3949], ["O", 0.3099, 0.5238, 0.3849], ["Ga", 0.9846, 0.9891, 0.6664], ["O", 0.0343, 0.2275, 0.3565], ["O", 0.0763, 0.2685, 0.8164], ["O", 0.7529, 0.5645, 0.4133], ["Ga", 0.5121, 0.3537, 0.6044], ["O", 0.2533, 0.2524, 0.3963], ["Ga", 0.452, 0.9254, 0.5995], ["Ga", 0.4024, 0.5729, 0.4455], ["O", 0.2313, 0.941, 0.8266], ["Ga", 0.4788, 0.8493, 0.7117], ["H", 0.0853, 0.9897, 0.2995], ["H", 0.1141, 0.7931, 0.2483], ["H", 0.6288, 0.4376, 0.2292], ["H", 0.8962, 0.6646, 0.3321], ["H", 0.9445, 0.4905, 0.8806], ["H", 0.1224, 0.3209, 0.847], ["H", 0.2062, 0.4608, 0.9178], ["H", 0.8432, 0.5397, 0.8843]]}, "structure_after_r2scan": {"lattice_angstrom": [[11.424, 0.0, 0.0], [-5.712, 9.894, 0.0], [0.0, 0.0, 26.164]], "sites_fractional": [["W", 0.2504, 0.7267, 0.0653], ["Se", 0.917, 0.393, 0.0012], ["Se", 0.9162, 0.3922, 0.1289], ["W", 0.4171, 0.0596, 0.0649], ["Se", 0.084, 0.7266, 0.0017], ["Se", 0.0834, 0.726, 0.1293], ["W", 0.2492, 0.2253, 0.0649], ["Se", 0.9169, 0.8918, 0.0014], ["Se", 0.9164, 0.8923, 0.1291], ["W", 0.4167, 0.5597, 0.0649], ["Se", 0.0823, 0.2254, 0.0014], ["Se", 0.0828, 0.2255, 0.129], ["W", 0.5833, 0.8921, 0.0649], ["Se", 0.2497, 0.5601, 0.0015], ["Se", 0.2499, 0.5592, 0.1289], ["W", 0.5835, 0.3922, 0.065], ["Se", 0.2497, 0.0589, 0.0011], ["Se", 0.251, 0.0602, 0.129], ["W", 0.75, 0.7253, 0.0652], ["Se", 0.4163, 0.3924, 0.0012], ["Se", 0.4159, 0.3924, 0.1281], ["W", 0.9161, 0.0586, 0.0651], ["Se", 0.5839, 0.7256, 0.0013], ["Se", 0.5833, 0.7256, 0.1289], ["W", 0.7501, 0.2256, 0.0648], ["Se", 0.4167, 0.8925, 0.0011], ["Se", 0.4175, 0.8934, 0.1289], ["W", 0.9169, 0.5595, 0.0651], ["Se", 0.5836, 0.226, 0.0009], ["Se", 0.584, 0.2258, 0.1286], ["W", 0.0838, 0.8929, 0.0654], ["Se", 0.7504, 0.5591, 0.0012], ["Se", 0.7497, 0.5582, 0.129], ["W", 0.0829, 0.3923, 0.0652], ["Se", 0.7497, 0.0585, 0.001], ["Se", 0.7496, 0.0591, 0.1289], ["Ga", 0.1532, 0.003, 0.4228], ["O", 0.8706, 0.967, 0.5542], ["Ga", 0.6189, 0.8159, 0.3737], ["O", 0.8954, 0.6496, 0.5602], ["Ga", 0.5399, 0.3166, 0.7176], ["Ga", 0.2184, 0.031, 0.5897], ["Ga", 0.5907, 0.8614, 0.8404], ["O", 0.2791, 0.3949, 0.2864], ["O", 0.3779, 0.538, 0.7953], ["Ga", 0.7572, 0.3759, 0.8001], ["O", 0.5627, 0.6608, 0.4301], ["Ga", 0.8708, 0.4313, 0.6757], ["O", 0.8845, 0.186, 0.7373], ["O", 0.7741, 0.4996, 0.3085], ["Ga", 0.4558, 0.6258, 0.6301], ["Ga", 0.5702, 0.0779, 0.7797], ["Ga", 0.2496, 0.2776, 0.6568], ["O", 0.2255, 0.7255, 0.3814], ["Ga", 0.6498, 0.6848, 0.492], ["O", 0.9887, 0.4842, 0.6131], ["O", 0.0769, 0.2865, 0.6456], ["O", 0.5006, 0.3038, 0.3767], ["Ga", 0.405, 0.1362, 0.341], ["O", 0.4733, 0.7361, 0.8831], ["O", 0.5235, 0.8794, 0.4172], ["O", 0.8721, 0.2201, 0.5557], ["Ga", 0.1764, 0.225, 0.3248], ["O", 0.7776, 0.2495, 0.6476], ["O", 0.7867, 0.8178, 0.374], ["O", 0.5049, 0.0504, 0.3492], ["O", 0.5421, 0.3731, 0.2231], ["O", 0.6365, 0.5189, 0.5143], ["Ga", 0.709, 0.8943, 0.5922], ["O", 0.7702, 0.2402, 0.2884], ["O", 0.6561, 0.49, 0.6215], ["O", 0.7172, 0.6583, 0.723], ["O", 0.5821, 0.0555, 0.5133], ["Ga", 0.9108, 0.1099, 0.5132], ["Ga", 0.8744, 0.204, 0.81], ["O", 0.9286, 0.4111, 0.8147], ["Ga", 0.2519, 0.6162, 0.5436], ["O", 0.3202, 0.2324, 0.5689], ["Ga", 0.5109, 0.8713, 0.4865], ["O", 0.2026, 0.6416, 0.8284], ["O", 0.6382, 0.7205, 0.6191], ["Ga", 0.1422, 0.5327, 0.3864], ["O", 0.034, 0.4694, 0.718], ["O", 0.9564, 0.7327, 0.3508], ["Ga", 0.0581, 0.5599, 0.7811], ["Ga", 0.0543, 0.3171, 0.7147], ["O", 0.2877, 0.7898, 0.7432], ["O", 0.7722, 0.006, 0.8278], ["O", 0.0931, 0.2009, 0.4971], ["O", 0.6152, 0.995, 0.7288], ["O", 0.2697, 0.9881, 0.3762], ["O", 0.4851, 0.4292, 0.745], ["O", 0.1923, 0.9822, 0.7325], ["Ga", 0.7594, 0.1034, 0.6836], ["O", 0.3747, 0.7188, 0.5968], ["O", 0.9325, 0.6033, 0.8964], ["Ga", 0.1056, 0.7202, 0.3316], ["Ga", 0.8149, 0.9036, 0.783], ["O", 0.0589, 0.4094, 0.4373], ["Ga", 0.6944, 0.1312, 0.3429], ["O", 0.1559, 0.8336, 0.6322], ["O", 0.4874, 0.7355, 0.3252], ["O", 0.9011, 0.823, 0.6252], ["O", 0.6178, 0.9947, 0.6055], ["O", 0.1819, 0.4335, 0.5542], ["Ga", 0.0498, 0.8687, 0.7788], ["Ga", 0.8761, 0.7504, 0.4152], ["O", 0.1809, 0.8271, 0.2774], ["Ga", 0.4236, 0.3632, 0.2693], ["O", 0.2087, 0.3069, 0.7241], ["O", 0.2196, 0.4304, 0.8856], ["O", 0.1397, 0.0873, 0.6398], ["O", 0.1035, 0.9184, 0.5398], ["O", 0.7369, 0.9984, 0.3494], ["O", 0.8154, 0.4087, 0.4931], ["O", 0.4731, 0.9288, 0.8207], ["Ga", 0.2486, 0.3188, 0.5299], ["O", 0.9513, 0.9502, 0.7357], ["Ga", 0.3009, 0.0906, 0.7883], ["Ga", 0.8516, 0.3969, 0.3227], ["O", 0.0351, 0.5264, 0.3319], ["O", 0.8858, 0.8053, 0.8146], ["Ga", 0.0258, 0.6653, 0.6071], ["Ga", 0.2376, 0.8783, 0.6932], ["O", 0.6272, 0.7796, 0.7845], ["Ga", 0.9042, 0.0079, 0.3556], ["O", 0.3819, 0.443, 0.624], ["Ga", 0.6922, 0.1721, 0.5734], ["Ga", 0.3843, 0.2735, 0.4362], ["Ga", 0.3971, 0.5567, 0.3238], ["O", 0.7779, 0.297, 0.3873], ["O", 0.1446, 0.6915, 0.5435], ["O", 0.8152, 0.997, 0.6529], ["O", 0.6228, 0.29, 0.5719], ["O", 0.0615, 0.8152, 0.4418], ["O", 0.832, 0.7783, 0.4834], ["O", 0.038, 0.0396, 0.3046], ["Ga", 0.2868, 0.8218, 0.8146], ["Ga", 0.6412, 0.472, 0.3523], ["O", 0.4582, 0.6787, 0.6987], ["Ga", 0.3299, 0.5896, 0.8556], ["Ga", 0.8706, 0.3178, 0.4477], ["O", 0.5267, 0.2644, 0.4709], ["Ga", 0.7648, 0.6584, 0.6533], ["O", 0.0024, 0.019, 0.4171], ["O", 0.9957, 0.6824, 0.7671], ["O", 0.3664, 0.4074, 0.4766], ["O", 0.4091, 0.9312, 0.6675], ["Ga", 0.3183, 0.3589, 0.7818], ["O", 0.3189, 0.1893, 0.2954], ["Ga", 0.7448, 0.4799, 0.5592], ["O", 0.6101, 0.8103, 0.5251], ["Ga", 0.8108, 0.6388, 0.7785], ["O", 0.3527, 0.6704, 0.4858], ["O", 0.529, 0.5089, 0.315], ["Ga", 0.6803, 0.4259, 0.462], ["O", 0.3697, 0.0179, 0.569], ["O", 0.416, 0.2459, 0.6647], ["O", 0.7162, 0.4995, 0.8211], ["Ga", 0.918, 0.8271, 0.5482], ["Ga", 0.0192, 0.3504, 0.5927], ["O", 0.3442, 0.905, 0.4715], ["O", 0.7053, 0.2003, 0.8191], ["Ga", 0.5366, 0.6146, 0.7492], ["O", 0.4728, 0.1578, 0.7608], ["Ga", 0.4368, 0.0911, 0.5], ["Ga", 0.0621, 0.219, 0.4242], ["O", 0.8681, 0.1526, 0.4517], ["O", 0.7221, 0.3711, 0.7278], ["Ga", 0.1621, 0.8205, 0.4973], ["O", 0.8988, 0.6045, 0.6654], ["O", 0.2834, 0.1051, 0.4716], ["O", 0.2908, 0.2199, 0.8204], ["Ga", 0.3765, 0.8991, 0.3938], ["O", 0.2905, 0.5092, 0.3835], ["Ga", 0.9637, 0.9765, 0.6651], ["O", 0.0178, 0.2141, 0.3546], ["O", 0.05, 0.2522, 0.8169], ["O", 0.7383, 0.554, 0.4119], ["Ga", 0.4904, 0.3398, 0.6039], ["O", 0.2333, 0.2347, 0.3954], ["Ga", 0.428, 0.9091, 0.5999], ["Ga", 0.3833, 0.5595, 0.4439], ["O", 0.2079, 0.9255, 0.825], ["Ga", 0.4556, 0.8341, 0.7123], ["H", 0.0637, 0.9742, 0.2946], ["H", 0.1812, 0.7825, 0.2463], ["H", 0.6325, 0.4317, 0.2362], ["H", 0.8811, 0.6601, 0.3305], ["H", 0.9518, 0.5315, 0.8899], ["H", 0.0953, 0.3057, 0.8475], ["H", 0.2484, 0.4107, 0.9172], ["H", 0.8453, 0.5716, 0.8804]]}, "definitions": "The barrier for holes is the channel's valence edge less the insulator's, and that for electrons is the insulator's conduction edge less the channel's. By our own rule, the glass's valence edge passes over one filled level for every 20 anions, which in oxides usually puts it 0.2 to 0.7 eV under the highest, and with nitrogen can put it further. Its conduction edge passes over up to as many empty levels that are spread over fewer than ten atoms.", "run_times": ["r²SCAN and HSE06 on the channel in our DFT code, 2 runs (3 to 12 atoms): 24 to 45 s each on 16 vCPUs (AMD EPYC, Intel Xeon).", "melt, quench and vibrations of the glass with PET-MAD, 6 runs (125 atoms): 2,142 to 2,286 s each on 4 vCPUs (AMD EPYC).", "r²SCAN relaxation of the glass in our DFT code, 6 runs (125 atoms): 135 to 645 s each on 16 vCPUs (AMD EPYC, Intel Xeon).", "levels of the glass in our DFT code, once with HSE06 and twice with dielectric-dependent PBE0, 6 runs (125 atoms): 434 to 827 s each on 16 vCPUs (AMD EPYC).", "melt and quench of the film with PET-MAD, 16 runs (157 atoms): 2,646 to 3,785 s each on 4 vCPUs (AMD EPYC).", "relaxation of the sheet on the film with PET-MAD and D3, 16 runs (193 atoms): 417 to 870 s each on 4 vCPUs (AMD EPYC).", "r²SCAN+rVV10 relaxation of the stack in our DFT code, 15 runs (193 atoms): 83 to 254 s each on 16 vCPUs (AMD EPYC, Intel Xeon).", "r²SCAN+rVV10 relaxation of the stack in our DFT code, with no result as it stopped with an error, 2 runs: 199 to 214 s each on 16 vCPUs (AMD EPYC)."]}